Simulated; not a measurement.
{"formula": "KNaPuF6", "space_group": "P-31c", "property": "magnetic ground state among collinear orders", "method": {"name": "r²SCAN", "program": "dft", "known_error": "On compounds of Ce, Yb and the actinides in our tests, it told rightly whether a magnet has a net moment or is an antiferromagnet in 29 of 41, and gave moments to 30 of 43 that have no magnetic order."}, "notes": ["The moments are spins alone, and a site's is that within a sphere whose radius is about 0.4 of its atom's shortest bond.", "The values with spin–orbit coupling rest on a further run, with no atom moved and the spins started along c. All the others leave it out. A small change in an actinide's spin doesn't show that the coupling matters little.", "A partly filled 5f shell has several states in r²SCAN, and a calculation can end in one that is up to 0.1 eV per atom above the lowest, with another gap and another ranking of the magnetic orders.", "The moments on plutonium are the spins alone, without the orbital moment, which opposes the spin and is usually as large or larger. The real moments on plutonium, and their order, may be quite different, or they may vanish.", "r²SCAN puts the filled 5f levels of plutonium too high and the empty ones too low, so the real gap may be much wider than r²SCAN's, as it was by 1.5 to 2 eV in our tests of three dioxides.", "With spin–orbit coupling a gap in r²SCAN is usually too narrow, so it needn't be nearer the real one than the gap without."], "caution": "Some of these results are doubtful; see the notes after them.", "values": {"magnetic_order": "ferromagnetic", "kind_of_order_is_decided_in_this_method": false, "net_moment_μB_per_formula_unit": 4.0, "magnetisation_T": 0.28, "site_moments_μB": {"Pu": 3.51}, "with_spin_orbit": {"sizes_of_spin_moments_μB": {"Pu": 3.36}, "net_spin_moment_μB_per_formula_unit": 3.86}, "without_it_on_the_same_k_points": {"sizes_of_spin_moments_μB": {"Pu": 3.51}, "net_spin_moment_μB_per_formula_unit": 4.0}, "list_of_orders_from_another_structure_or_filling": [{"order": "spins opposed in 2/3 of the Pu–Pu pairs at 6.02 Å and half at 6.33 Å", "energy_meV_per_magnetic_atom": -117}, {"order": "spins opposed in 2/3 of the Pu–Pu pairs at 6.02 Å and 2/3 at 6.33 Å", "energy_meV_per_magnetic_atom": -117}, {"order": "parallel spins", "energy_meV_per_magnetic_atom": 0}, {"order": "spins opposed in none of the Pu–Pu pairs at 6.02 Å and half at 6.33 Å", "energy_meV_per_magnetic_atom": 0.0}]}, "structure": {"cell": {"a": 6.022, "c": 10.628}, "sites": [["K", "2b", 0, 0, 0], ["Na", "2c", "1/3", "2/3", 0.25], ["Pu", "2d", "2/3", "1/3", 0.25], ["F", "12i", 0.0176, 0.3728, 0.6431]], "relaxed_in": "r²SCAN", "starting_structure": "a calculated one from the Alexandria database"}, "ground_state": {"method": "r²SCAN", "program": "dft", "energy_above_hull_meV_per_atom": 95}, "notes_on_the_results": {"notes": ["By their coarse meshes of k-points, the list's energies can be several meV off.", "The crystal lies 95 meV per atom above another structure of this formula, one built by analogy with a form of KNaThF₆, in space group P-3.", "The magnetic order is undecided, since the lowest states are too close to rank with confidence. One of them has opposed spins and no net moment, and the values are for another.", "This is the lowest state found from six collinear starts. The list's distances and energies, per Pu, are from rougher runs with fewer k-points, on the structure to which parallel spins first relaxed. With the two compared states relaxed and with the full k-points, the best other state (spins opposed in none of the pairs at 6.02 Å and all at 6.33 Å) lies within 0.1 meV per Pu of it. The list leaves out further states, from 0.0 up.", "Parallel spins gain 136 meV per Pu by a distortion that changes the crystal's symmetry, to which an opposed order led, and the comparison allows for that. Much of that gain may come from another filling of the f orbitals, and not from the atoms' moves.", "A distortion to a lower symmetry strains the crystal by up to 1.5% and shifts atoms by up to 0.05 Å, which is averaged out in the structure that is given.", "The list is from before parallel spins gained 136 meV per Pu, so its differences hold much of that gain, and aren't couplings of the spins."]}}